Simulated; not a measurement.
{"formula": "Na2LiCrH6", "space_group": "Fm-3m", "property": "magnetic ground state among collinear orders", "method": {"name": "r²SCAN", "program": "dft", "known_error": "On insulators without a U in our tests, it told rightly whether a magnet has a net moment or is an antiferromagnet in 124 of 135, missed measured ordered moments by 0.4 μB on average, and gave an order to 9 of 22 that really have none. Its competing phases and elements may have used any of our builds. Put on one zero, their energies agreed within 0.13 meV per atom in nine of ten, but about one magnetic run in fifty ended in another state."}, "notes": ["The moments are spins alone, and a site's is that within a sphere whose radius is about 0.4 of its atom's shortest bond."], "caution": "Some of these results are doubtful; see the notes after them.", "values": {"magnetic_order": "antiferromagnetic", "kind_of_order_is_decided_in_this_method": true, "net_moment_μB_per_formula_unit": 0.0, "site_moments_μB": {"Cr": [2.1, -2.1]}, "list_of_orders": [{"order": "the ground state's order (spins opposed in 2/3 of the Cr–Cr pairs at 5.17 Å and 1/3 at 7.31 Å)", "energy_meV_per_magnetic_atom": -7.8}, {"order": "spins opposed in 2/3 of the Cr–Cr pairs at 5.17 Å and none at 7.31 Å", "energy_meV_per_magnetic_atom": -7.3}, {"order": "spins opposed in half of the Cr–Cr pairs at 5.17 Å and all at 7.31 Å", "energy_meV_per_magnetic_atom": -6.8}, {"order": "parallel spins", "energy_meV_per_magnetic_atom": 0}]}, "structure": {"cell": {"a": 7.31}, "sites": [["Na", "8c", 0.25, 0.25, 0.25], ["Li", "4a", 0, 0, 0], ["Cr", "4b", 0.5, 0.5, 0.5], ["H", "24e", 0.265, 0, 0]], "relaxed_in": "r²SCAN", "starting_structure": "a calculated one from the Alexandria database"}, "ground_state": {"method": "r²SCAN", "program": "dft", "energy_above_hull_meV_per_atom": 0}, "notes_on_the_results": {"notes": ["By their coarse meshes of k-points, the list's energies can be several meV off.", "Spins are opposed in 2/3 of the Cr–Cr pairs at 5.17 Å and in 1/3 at 7.31 Å.", "This is the lowest state found from five collinear starts. The list's distances and energies, per Cr, are from rougher runs with fewer k-points, on the structure relaxed from parallel spins. With the full k-points, and relaxed only where that promised a gain, this state lies 7.8 meV per Cr below parallel spins. Relaxing this order promised next to no gain, so its structure is the one to which the parallel start relaxed. The list leaves out the state without moments, which lies at +2853.", "Without a U, the gap in r²SCAN of a compound with moments on an open d shell can be several times too narrow."]}}